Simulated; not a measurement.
{"formula": "LaP", "space_group": "Fm-3m", "property": "shifts of the vibrations at Γ with pressure", "method": {"name": "harmonic modes at Γ, from force constants by displacements in r²SCAN+rVV10, in cells with 2% less and more volume, with the shape and atoms relaxed", "program": "The DFT code, with our own scripts for the modes and their slopes", "known_error": "In our only test on a metal, Sb, the slope was nearly twice the measured one, while in 14 insulators without moments, half of 62 measured slopes, all under 10 cm⁻¹ per GPa, were met within 0.4."}, "notes": ["A Grüneisen parameter is −d ln ν/d ln V, and a slope is that times the frequency over the bulk modulus, both at zero pressure and 0 K.", "In our tests, two codes' Grüneisen parameters differed by up to 0.15 for lines above 170 cm⁻¹, and mostly by up to 0.4 for those from 90 to 150, and none under 90 was compared. For a line near 90 cm⁻¹ that pressure softens fast, they were −5.9 and −4.4.", "In our tests on 20 non-magnetic metals in r²SCAN, 1.5 times the k-points along each axis changed the highest line's Grüneisen parameter by 3% or less in 18, and by 10 and 14% in the other two.", "The k-points can move a metal's low modes far: in our tests a denser mesh raised one by half in one metal, and made a large imaginary one real in another."], "caution": "Some of these results are doubtful; see the notes after them.", "values": {"highest_mode_slope_cm-1_per_GPa": 3.9, "highest_mode_gruneisen_parameter": 1.9, "least_gruneisen_parameter_of_modes_from_50_cm-1": 1.9, "modes": [{"frequency_cm-1": 161, "symmetry": "T1u", "allowed_in": "infrared", "gruneisen_parameter": 1.9, "slope_cm-1_per_GPa": 3.9, "kinetic_energy_and_motion": "P 82%, La 18%"}], "bulk_modulus_GPa": 78}, "measured": ["Measured: bulk modulus 67 GPa."], "structure": {"cell": {"a": 6.05}, "sites": [["La", "4a", 0, 0, 0], ["P", "4b", 0.5, 0.5, 0.5]], "relaxed_in": "r²SCAN+rVV10", "starting_structure": "a measured one from the Crystallography Open Database"}, "ground_state": {"method": "r²SCAN+rVV10", "program": "dft", "energy_above_hull_meV_per_atom": 0, "magnetic_order": "none"}, "notes_on_the_results": {"notes": ["If it's really a metal, free electrons largely hide the infrared lines.", "A separate calculation of its harmonic spectrum, by frozen waves, found no imaginary mode at its own wavevectors.", "The remaining notes are on the crystal's structure and ground state.", "The ground state's bands, in r²SCAN+rVV10, touch or overlap only slightly, and that functional can close a real gap."]}, "run_times": {"this_property": ["r²SCAN+rVV10 relaxation in a fixed cell (2 atoms, 16×16×16 k-mesh, 1 step): 4 s on 4 vCPUs (Intel Xeon 6975P-C).", "r²SCAN+rVV10 relaxation in a fixed cell, 2 runs (2 atoms, 16×16×16 k-mesh, 1 step): 8 s each on 4 vCPUs (AMD EPYC).", "r²SCAN+rVV10 finite-difference Γ-point phonons with their ground state, 3 runs (2 atoms, 15×15×15 k-mesh): 15 to 17 s each on 16 vCPUs (AMD EPYC), summing to 48 s.", "Together these used 14 vCPU-minutes."]}}